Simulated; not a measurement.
{"formula": "LaNiPdGa2", "space_group": "P4/nmm", "property": "Bader charges", "method": {"name": "r²SCAN, with Bader's analysis of the density", "program": "our DFT code", "known_error": "In our tests on over 100 crystals, our DFT code's and VASP's mean charges of an element differed by 0.01 e in the median, and by about 0.3 e at most, in perchlorates, where our DFT code's match a calculation with all the electrons."}, "notes": ["Sites are numbered by element in the order of the structure's list, and are given only where an element's atoms differ by 0.05 e or more.", "A Bader charge is not an oxidation state: in a salt it's usually smaller, and in an alloy it also counts how the atoms share the space.", "Our own script averages the atoms' charges, and gives any maximum of the density on a bond between two like atoms of a non-metal or metalloid to those atoms.", "Electrons between the atoms, as in an electride, count as an atom's unless the density has a maximum there."], "values": {"mean_charges_e": {"La": 1.57, "Ni": -0.54, "Pd": -1.09, "Ga": 0.03}, "charges_of_unlike_sites_e": {"Ga1": 0.15, "Ga2": -0.1}, "mean_basin_volumes_Å3": {"La": 21.6, "Ni": 15.9, "Pd": 22.4, "Ga": 16.4}}, "structure": {"origin_choice": 2, "cell": {"a": 4.343, "c": 9.835}, "sites": [["La", "2c", 0.25, 0.25, 0.2386], ["Ni", "2a", 0.75, 0.25, 0], ["Pd", "2c", 0.25, 0.25, 0.6365], ["Ga", "2b", 0.75, 0.25, 0.5], ["Ga", "2c", 0.25, 0.25, 0.8948]], "relaxed_in": "r²SCAN", "starting_structure": "a calculated one from the Open Quantum Materials Database"}, "ground_state": {"method": "r²SCAN", "program": "our DFT code", "energy_above_hull_meV_per_atom": 14, "magnetic_order": "none"}, "notes_on_the_results": {"notes": ["The remaining notes are on the crystal's structure and ground state.", "Another structure of this formula, one built by analogy with a form of LaPdPtGa₂, in space group P4/nmm too but with its atoms arranged differently, lies 8 meV per atom below the crystal."]}, "run_times": {"this_property": ["Our DFT code, r²SCAN single point with Bader charges (10 atoms, 486 k-points): 48 s on 4 vCPUs (Intel Xeon)."]}}